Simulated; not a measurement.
{"series": "GaSe-type InS on one layer, antiparallel, on a common lattice", "what_changes": "the lower layer", "about": "These values are gathered from the members' own records, and the series may have further members that aren't given here. A pair of members is compared in the methods that have both. The methods disagree on it if two put it in opposite orders, each by more than any stated margin, and it's otherwise too close to tell if one is within that margin. Signs are counted likewise. A percentage is null where the mean size is within the margin. Agreement between methods doesn't show that they're right.", "quantities": [{"quantity": "the barrier to sliding out of the lower hollow, in meV per cell"}, {"quantity": "the binding energy, in meV/Å²"}, {"quantity": "the spacing in the lower hollow, in Å", "methods_and_checks": ["Plane-wave PAW DFT in VASP, for free-standing layers with static nuclei, each in its method's own structure. Any values in HSE06 or the RPA are instead single points on the r²SCAN+rVV10 structures. Each layer's type of structure is assumed, and it may never have been made in that form. r²SCAN+rVV10's steps are 10% off measured ones in bilayers and 20% in thicker stacks, for BN and dichalcogenides. It puts MoS₂'s above those of WS₂, MoSe₂ and WSe₂, where the one study of all four puts it lowest. Barriers, binding energies and gaps weren't checked against measurements, and the one wall's width that was is 51% too large. "], "members": [{"member": "GaSe-type InS", "r²SCAN+rVV10": 3.043, "LDA": 2.736}, {"member": "SnSe₂", "r²SCAN+rVV10": 3.112, "LDA": 2.875}, {"member": "ZrSe₂", "r²SCAN+rVV10": 3.083, "LDA": 2.855}], "agreement": {"margin": 0.005, "all methods": {"on_each_member's_sign": {"agree": 3, "disagree": 0}, "on_each_pair's_order": {"agree": 3, "disagree": 0}}, "LDA against r²SCAN+rVV10": {"on_each_member's_sign": {"agree": 3, "disagree": 0}, "on_each_pair's_order": {"agree": 3, "disagree": 0}, "mean_difference": -0.257, "mean_absolute_difference_as_percent_of_the_mean_size": 8.4, "mean_absolute_difference_in_changes_between_members_as_percent_of_their_mean_size": 114.5}}}, {"quantity": "the gap in the hollow that is lower in r²SCAN+rVV10, in eV", "methods_and_checks": ["Plane-wave PAW DFT in VASP, for free-standing layers with static nuclei, each in its method's own structure. Any values in HSE06 or the RPA are instead single points on the r²SCAN+rVV10 structures. Each layer's type of structure is assumed, and it may never have been made in that form. r²SCAN+rVV10's steps are 10% off measured ones in bilayers and 20% in thicker stacks, for BN and dichalcogenides. It puts MoS₂'s above those of WS₂, MoSe₂ and WSe₂, where the one study of all four puts it lowest. Barriers, binding energies and gaps weren't checked against measurements, and the one wall's width that was is 51% too large. "], "members": [{"member": "GaSe-type InS", "r²SCAN+rVV10": 1.88, "LDA": 1.445, "HSE06": 2.315}, {"member": "SnSe₂", "r²SCAN+rVV10": 1.126, "LDA": 0.714, "HSE06": 1.496}, {"member": "ZrSe₂", "r²SCAN+rVV10": 0.929, "LDA": 0.396, "HSE06": 1.297}], "agreement": {"margin": 0.02, "all methods": {"on_each_member's_sign": {"agree": 3, "disagree": 0}, "on_each_pair's_order": {"agree": 3, "disagree": 0}}, "LDA against r²SCAN+rVV10": {"on_each_member's_sign": {"agree": 3, "disagree": 0}, "on_each_pair's_order": {"agree": 3, "disagree": 0}, "mean_difference": -0.46, "mean_absolute_difference_as_percent_of_the_mean_size": 35.1, "mean_absolute_difference_in_changes_between_members_as_percent_of_their_mean_size": 12.7}, "HSE06 against r²SCAN+rVV10": {"on_each_member's_sign": {"agree": 3, "disagree": 0}, "on_each_pair's_order": {"agree": 3, "disagree": 0}, "mean_difference": 0.391, "mean_absolute_difference_as_percent_of_the_mean_size": 29.8, "mean_absolute_difference_in_changes_between_members_as_percent_of_their_mean_size": 7.0}}}, {"quantity": "the size of the change in the potential's step between the two hollow stackings, in mV", "methods_and_checks": ["Plane-wave PAW DFT in VASP, for free-standing layers with static nuclei, each in its method's own structure. Any values in HSE06 or the RPA are instead single points on the r²SCAN+rVV10 structures. Each layer's type of structure is assumed, and it may never have been made in that form. r²SCAN+rVV10's steps are 10% off measured ones in bilayers and 20% in thicker stacks, for BN and dichalcogenides. It puts MoS₂'s above those of WS₂, MoSe₂ and WSe₂, where the one study of all four puts it lowest. Barriers, binding energies and gaps weren't checked against measurements, and the one wall's width that was is 51% too large. "], "members": [{"member": "SnSe₂", "r²SCAN+rVV10": 26.2, "LDA": 68.7, "HSE06-D3(BJ)": 18.5}, {"member": "ZrSe₂", "r²SCAN+rVV10": 36.4, "LDA": 82.4, "HSE06-D3(BJ)": 26.1}], "agreement": {"margin": 1.0, "all methods": {"on_each_member's_sign": {"agree": 2, "disagree": 0}, "on_each_pair's_order": {"agree": 1, "disagree": 0}}, "LDA against r²SCAN+rVV10": {"on_each_member's_sign": {"agree": 2, "disagree": 0}, "on_each_pair's_order": {"agree": 1, "disagree": 0}, "mean_difference": 44.2, "mean_absolute_difference_as_percent_of_the_mean_size": 141.4, "mean_absolute_difference_in_changes_between_members_as_percent_of_their_mean_size": 34.3}, "HSE06-D3(BJ) against r²SCAN+rVV10": {"on_each_member's_sign": {"agree": 2, "disagree": 0}, "on_each_pair's_order": {"agree": 1, "disagree": 0}, "mean_difference": -9.0, "mean_absolute_difference_as_percent_of_the_mean_size": 28.8, "mean_absolute_difference_in_changes_between_members_as_percent_of_their_mean_size": 25.5}}}]}